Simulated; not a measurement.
{"formula": "Ru2I3Cl3", "space_group": "Pm", "property": "magnetic ground state among collinear orders", "method": {"name": "r²SCAN+rVV10", "program": "dft", "known_error": "On oxides and halides that come out as metals without a U in our tests, it told rightly whether a magnet has a net moment or is an antiferromagnet in 25 of 44, and gave moments to 32 of 38 that have no magnetic order. Its competing phases and elements may have used any of our builds. Put on one zero, their energies agreed within 0.13 meV per atom in nine of ten, but about one magnetic run in fifty ended in another state."}, "notes": ["The values leave out spin–orbit coupling."], "caution": "Some of these results are doubtful; see the notes after them.", "values": {"magnetic_order": "none", "kind_of_order_is_decided_in_this_method": true, "net_moment_μB_per_formula_unit": 0.0}, "structure": {"cell": {"a": 6.402, "b": 5.874, "c": 6.756, "beta": 117.58}, "sites": [["Ru", "2c", 0, 0.2737, 0], ["I", "1a", 0.0257, 0, 0.6947], ["I", "1a", 0.3291, 0, 0.3091], ["I", "1b", 0.6481, 0.5, 0.6778], ["Cl", "1a", 0.7261, 0, 0.0093], ["Cl", "1b", 0.2996, 0.5, 1.0012], ["Cl", "1b", 0.9716, 0.5, 0.279]], "relaxed_in": "r²SCAN+rVV10", "starting_structure": "a calculated one from the Open Quantum Materials Database"}, "ground_state": {"method": "r²SCAN+rVV10", "program": "dft", "energy_above_hull_meV_per_atom": 17}, "notes_on_the_results": {"notes": ["No lower state came from starting with parallel or opposed spins. The first, coarse run had moments, which died in the relaxation.", "The ground state's bands, in r²SCAN+rVV10, touch or overlap only slightly, and that functional can close a real gap."]}}